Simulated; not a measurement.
{"formula": "Pd12Ga3Al", "space_group": "P4/mmm", "property": "Bader charges", "method": {"name": "r²SCAN, with Bader's analysis of the density", "program": "our DFT code", "known_error": "In our tests on over 100 crystals, our DFT code's and VASP's mean charges of an element differed by 0.01 e in the median, and by about 0.3 e at most, in perchlorates, where our DFT code's match a calculation with all the electrons."}, "notes": ["Sites are numbered by element in the order of the structure's list, and are given only where an element's atoms differ by 0.05 e or more.", "A Bader charge is not an oxidation state: in a salt it's usually smaller, and in an alloy it also counts how the atoms share the space.", "Our own script averages the atoms' charges, and gives any maximum of the density on a bond between two like atoms of a non-metal or metalloid to those atoms.", "Electrons between the atoms, as in an electride, count as an atom's unless the density has a maximum there."], "values": {"mean_charges_e": {"Pd": -0.32, "Ga": 0.69, "Al": 1.79}, "charges_of_unlike_sites_e": {"Pd1": -0.24, "Pd2": -0.55, "Pd3": -0.24, "Pd4": -0.23, "Pd5": -0.42}, "mean_basin_volumes_Å3": {"Pd": 15.9, "Ga": 11.9, "Al": 7.0}}, "structure": {"cell": {"a": 3.88, "c": 15.542}, "sites": [["Pd", "1a", 0, 0, 0], ["Pd", "1b", 0, 0, 0.5], ["Pd", "2g", 0, 0, 0.2509], ["Pd", "4i", 0, 0.5, 0.1253], ["Pd", "4i", 0, 0.5, 0.3763], ["Ga", "1c", 0.5, 0.5, 0], ["Ga", "2h", 0.5, 0.5, 0.2494], ["Al", "1d", 0.5, 0.5, 0.5]], "relaxed_in": "r²SCAN", "starting_structure": "a calculated one from the Alexandria database"}, "ground_state": {"method": "r²SCAN", "program": "our DFT code", "energy_above_hull_meV_per_atom": 60, "magnetic_order": "none"}, "run_times": {"this_property": ["Our DFT code, r²SCAN single point with Bader charges (16 atoms, 864 k-points): 12 s on 16 vCPUs (AMD EPYC)."]}}